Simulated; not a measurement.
{"formula": "Pd2ZrSn", "space_group": "Fm-3m", "property": "band gap", "method": {"name": "HSE06, without phonons or spin–orbit coupling", "program": "dft", "known_error": "In our tests HSE06 closed several narrow gaps, of up to 0.3 eV, and an optical one of 0.75 eV. A zero can also be false where the real crystal has a lower symmetry."}, "values": {"band_gap_eV": 0.0, "band_gap_with_spin_orbit_eV": null}, "structure": {"cell": {"a": 6.593}, "sites": [["Pd", "8c", 0.25, 0.25, 0.25], ["Zr", "4a", 0, 0, 0], ["Sn", "4b", 0.5, 0.5, 0.5]], "relaxed_in": "r²SCAN", "starting_structure": "a calculated one from the Materials Cloud three-dimensional crystals database, as copied in the data set Massive Atomic Diversity"}, "ground_state": {"method": "r²SCAN", "program": "dft", "energy_above_hull_meV_per_atom": 47, "band_gap_eV": 0.0, "band_gap_with_spin_orbit_eV": 0.0, "magnetic_order": "none"}, "notes_on_the_results": {"notes": ["HSE06 with spin–orbit coupling wasn't run, since so plain a metal would have no gap with it either."]}, "run_times": {"this_property": ["HSE06 single point with band energies (4 atoms, 6×6×6 k-mesh, bands at 3 k-points): 29 s on 16 vCPUs (Intel Xeon)."]}}